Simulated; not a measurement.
{"formula": "AuSO4", "space_group": "P-1", "property": "relaxed structure and formation energy", "method": {"name": "r²SCAN+rVV10", "program": "dft", "known_error": "On layered crystals in our tests, it missed measured formation enthalpies by 0.08 eV per atom and volumes by 1.9% on average. Its competing phases and elements may have used any of our builds. Put on one zero, their energies agreed within 0.13 meV per atom in nine of ten, but about one magnetic run in fifty ended in another state."}, "notes": ["A learned potential took the relaxation's first steps, and DFT finished it. No distortion of lower symmetry was looked for, except any that an order of spins or orbitals brings, so the crystal may be unstable against one.", "The values with spin–orbit coupling rest on a further run, with no atom moved. All the others leave it out.", "The hull is built from a list of measured and predicted phases of these elements, in the same method. Most of those were relaxed by a learned potential and then loosely by DFT, which in a few left the potential's cell as it was.", "In our tests the cohesive energies of 22 transition metals missed by 0.4 eV per atom on average, and a compound carries its elements' errors in proportion.", "A label such as Au1 counts that element's sites, in the structure's order.", "The formation energy is relative to fcc Au, orthorhombic S₈ and O₂ molecules."], "caution": "Some of these results are doubtful; see the notes after them.", "values": {"formation_energy_eV_per_atom": -0.882, "energy_above_hull_meV_per_atom": 61, "cohesive_energy_eV_per_atom": 3.93, "band_gap_eV": 0.48, "gap_is_direct": false, "least_direct_gap_eV": 0.51, "density_g_per_cm3": 5.74, "volume_Å3_per_atom": 14.12, "magnetic_order": "none", "formation_energy_with_spin_orbit_eV_per_atom": -0.882, "band_gap_with_spin_orbit_eV": 0.41, "least_direct_gap_with_spin_orbit_eV": 0.42, "dimensions_of_bonding": 2, "is_polar": false, "nearest_neighbours_Å": {"S–O": 1.43, "Au–O": 2.01}, "neighbours": {"Au1": "4 O (2 at 2.06 and 2 at 2.89 Å, the nearest two 180° apart) [AuO₄, flat, with angles of 80, 100 and 180°; 2 more O at 2.98 Å]", "Au2": "4 O at 2.01 Å [AuO₄ square, angles 85 to 95°]", "S": "4 O (1 at 1.43, 1 at 1.48 and 2 at 1.53 Å)", "O1, O2 and O3": "1 S at 1.48 to 1.53 Å and 1 Au at 2.01 to 2.06 Å (S–O–Au 119 to 125°)", "O4": "1 S at 1.43 Å and 1 Au at 2.89 Å (S–O–Au 137°)"}, "shortest_distances_of_other_pairs_Å": {"Au–S": 3.06}, "lowest_mixture_of_other_formulas": [{"formula": "SO3", "space_group": "P2_1/c", "share_of_atoms": 0.667, "formation_energy_eV_per_atom": -1.164, "structure_is_from": "the Materials Project"}, {"formula": "Au2O3", "space_group": "Fdd2", "share_of_atoms": 0.278, "formation_energy_eV_per_atom": -0.173, "structure_is_from": "the Materials Project"}, {"formula": "Au", "share_of_atoms": 0.056}], "energy_above_that_mixture_meV_per_atom": -58}, "measured": ["Measured on AuSO4 (Pbca): volume 14.71 Å³/atom (diffraction)."], "structure": {"cell": {"a": 4.756, "b": 4.938, "c": 8.266, "alpha": 72.98, "beta": 73.05, "gamma": 68.97}, "sites": [["Au", "1a", 0, 0, 0], ["Au", "1h", 0.5, 0.5, 0.5], ["S", "2i", 0.1636, 0.4146, 0.2627], ["O", "2i", 0.1271, 0.736, 0.2266], ["O", "2i", 0.1486, 0.6412, 0.6918], ["O", "2i", 0.2821, 0.2832, 0.431], ["O", "2i", 0.3495, 0.2614, 0.1277]], "relaxed_in": "r²SCAN+rVV10", "before_relaxation": {"source": "a calculated one from the Alexandria database", "space_group": "P-1", "cell": {"a": 4.87, "b": 5.465, "c": 8.657, "alpha": 72.43, "beta": 75.8, "gamma": 64.97}, "sites": [["Au", "1a", 0, 0, 0], ["Au", "1h", 0.5, 0.5, 0.5], ["S", "2i", 0.1415, 0.439, 0.2661], ["O", "2i", 0.0773, 0.7422, 0.2302], ["O", "2i", 0.1563, 0.6164, 0.6869], ["O", "2i", 0.2896, 0.3106, 0.4247], ["O", "2i", 0.3164, 0.2983, 0.1369]]}}, "notes_on_the_results": {"notes": ["With a gap as narrow as this crystal's, r²SCAN+rVV10 can put the wrong valley lowest, as it does in Ge.", "Through its 4 O, each Au shares corners with 4 S. Through its 4 O, S shares corners with 4 Au.", "The strongest bonds, judged by their lengths, form layers, and the shortest contact between those is Au–O at 2.89 Å.", "The crystal lies 61 meV per atom above another structure of this formula, a measured one (COD 1510264) in space group Pbca. That structure has a formation energy of −0.943 eV per atom and 14.4 Å³ per atom, and is listed with 48 atoms in its primitive cell. On its own mesh of k-points, that structure's gap is 2.2 eV in r²SCAN+rVV10.", "No moments survive from a start with parallel spins.", "The band gap is indirect, from the zone-boundary point k = (0.5, 0, 0.5) to a point near k = (−0.33, 0.3, 0.25). The least direct gap lies at the zone-boundary point k = (0.5, 0, 0). Here k is in the reciprocal axes of the conventional cell.", "In r²SCAN+rVV10, a gap as narrow as this crystal's is often half the real one, or less."]}, "run_times": {"relaxation_and_ground_state": ["The learned potential PET-MAD, first guess at the structure, which DFT may not use (12 atoms): 14 s on 4 vCPUs (AMD EPYC).", "r²SCAN+rVV10 single point, 2 runs (12 atoms): 8 s (60 k-points, spin-polarised) and 11 s (256 k-points) on 16 vCPUs (AMD EPYC).", "r²SCAN+rVV10 single point (12 atoms, 80 k-points): 12 s on 4 vCPUs (AMD EPYC).", "r²SCAN+rVV10 relaxation, 3 runs (12 atoms): from 10 s (120 k-points, 2 steps) to 22 s (108 k-points, 13 steps) on 16 vCPUs (AMD EPYC), summing to 45 s.", "r²SCAN+rVV10 single point with band energies, 2 runs (12 atoms, 144 k-points): 11 s (bands at 105 k-points) and 12 s (bands at 414 k-points) on 16 vCPUs (AMD EPYC).", "r²SCAN+rVV10+SOC single point with band energies (12 atoms, 80 k-points, bands at 15 k-points): 14 s on 16 vCPUs (AMD EPYC).", "Together these used 29 vCPU-minutes."]}}